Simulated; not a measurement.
{"formula": "Y2Sc2CSb2", "space_group": "I4/mmm", "property": "magnetic ground state among collinear orders", "method": {"name": "r²SCAN", "program": "dft", "known_error": "On metals with no moment on V to Ni or in an f shell in our tests, it told rightly whether a magnet has a net moment or is an antiferromagnet in 4 of 7, gave moments to 7 of 18 that have no magnetic order, and made weak magnets' moments several times too large. Its competing phases and elements may have used any of our builds. Put on one zero, their energies agreed within 0.13 meV per atom in nine of ten, but about one magnetic run in fifty ended in another state."}, "notes": ["The moments are spins alone, and a site's is that within a sphere whose radius is about 0.4 of its atom's shortest bond.", "The values with spin–orbit coupling rest on a further run, with no atom moved and the spins started along c. All the others leave it out."], "caution": "Some of these results are doubtful; see the notes after them.", "values": {"magnetic_order": "ferromagnetic", "kind_of_order_is_decided_in_this_method": true, "net_moment_μB_per_formula_unit": 1.23, "magnetisation_T": 0.091, "site_moments_μB": {"Y": 0.09, "Sc": 0.15, "C": -0.03}, "spin_polarisation_at_fermi_level_percent": -1, "with_spin_orbit": {"sizes_of_spin_moments_μB": {"Sc": 0.17}, "net_spin_moment_μB_per_formula_unit": 1.45}, "without_it_on_the_same_k_points": {"sizes_of_spin_moments_μB": {"Sc": 0.17}, "net_spin_moment_μB_per_formula_unit": 1.45}, "list_of_orders": [{"order": "parallel spins", "energy_meV_per_magnetic_atom": 0}, {"order": "no moments", "energy_meV_per_magnetic_atom": 10.3}]}, "structure": {"cell": {"a": 4.486, "c": 15.729}, "sites": [["Y", "4e", 0, 0, 0.161], ["Sc", "4c", 0, 0.5, 0], ["C", "2a", 0, 0, 0], ["Sb", "4e", 0, 0, 0.3622]], "relaxed_in": "r²SCAN", "starting_structure": "a calculated one from the Alexandria database"}, "ground_state": {"method": "r²SCAN", "program": "dft", "energy_above_hull_meV_per_atom": 0}, "notes_on_the_results": {"notes": ["By their coarse meshes of k-points, the list's energies can be several meV off.", "The polarisation is averaged over about 0.1 eV, and is negative since it favours the minority spin.", "DFT often gives a metal weak moments that the real one lacks, so this one's may not be real.", "This is the lowest state found from nine collinear starts. The list's distances and energies, per Y or Sc atom, are from rougher runs with fewer k-points, on the structure relaxed from parallel spins. With the two compared states relaxed and with the full k-points, the best other state lies 10.0 meV per Y or Sc atom higher."]}}